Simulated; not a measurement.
{"formula": "VMn2Ru", "space_group": "F-43m", "property": "orbital make-up of the electronic states", "method": {"name": "r²SCAN, with Löwdin's projections of the states", "program": "our DFT code", "known_error": "In our tests on 61 crystals, our DFT code and VASP agreed within 0.05 eV on a centre and 1 point on a share nine times in ten, but another choice of orbitals often changes a share by 10 to 60% of itself, and typically moves a centre by 0.1 eV, or by 0.3 for an early metal's d and 0.7 for a metal's p."}, "notes": ["Our DFT code projects the states on free atoms' orbitals, made orthogonal by Löwdin's method, and our own script averages over energy, so counts and shares are approximate.", "A shell's centre is the mean energy of the middle 80% of its filled states, over all its element's atoms, and its marks are the means around their 10% and 90% points. Its count includes its share of the bonds, so a formally empty shell has one too.", "Energies are from the Fermi level, and states are counted down to −12 eV, or −17 for V 3d. A shell may have gaps between its marks, so its centre is a mean and needn't be a level. Weight in a distant band can pull a mark far out, and the centre too.", "Densities of states are of both spins, and are converged to about 5%, except beside narrow peaks and in dips. Those at the Fermi level are averaged over about 0.1 eV, so beside a steep edge they take in its tail.", "The rest of the states lies in shells that aren't named, such as most elements' outer s, or in no orbital, as between the atoms. Most metals' empty p shells aren't projected on, so their neighbours' counts and shares take in part of that weight.", "The remaining notes are on the crystal's structure and ground state.", "r²SCAN can give a metal moments that are too large, or that the real one lacks, and can choose the wrong order.", "r²SCAN's large moments on Mn made several metals' volumes over 5% too large in our tests."], "values": {"filled_shells": {"V 3d": {"electrons_per_atom": 3.9, "centre_eV": -2.33, "lower_mark_eV": -4.5, "upper_mark_eV": -0.6}, "Mn 3d": {"electrons_per_atom": 5.6, "centre_eV": -3.27, "lower_mark_eV": -4.7, "upper_mark_eV": -1.2}, "Ru 4d": {"electrons_per_atom": 7.5, "centre_eV": -3.0, "lower_mark_eV": -4.8, "upper_mark_eV": -1.1}}, "states_at_the_fermi_level_per_eV_per_atom": 0.87, "mean_states_per_eV_per_atom_in_ranges_from_the_fermi_level": {"−1.5 to 0 eV": 0.7, "−0.3 to 0 eV": 0.73, "0 to 0.3 eV": 0.97, "0 to 1.5 eV": 1.22}, "shares_at_the_fermi_level_percent": {"Mn 3d": 39, "V 3d": 26, "Ru 4d": 19, "the rest": 16}, "states_at_the_fermi_level_per_eV_per_atom_of_its_element": {"V 3d": 0.92, "Mn 3d": 0.67, "Ru 4d": 0.66}}, "structure": {"cell": {"a": 6.023}, "sites": [["V", "4a", 0, 0, 0], ["Mn", "4b", 0.5, 0.5, 0.5], ["Mn", "4c", 0.25, 0.25, 0.25], ["Ru", "4d", 0.75, 0.75, 0.75]], "relaxed_in": "r²SCAN", "starting_structure": "a calculated one from the Open Quantum Materials Database"}, "ground_state": {"method": "r²SCAN", "program": "our DFT code", "energy_above_hull_meV_per_atom": 58, "magnetic_order": "ferrimagnetic"}, "notes_on_the_results": {"notes": ["Within 1.5 eV of the Fermi level the density of states, per eV and atom and averaged over about 0.1 eV, is highest (1.98) at +1.45 eV. Within 1.5 eV of the Fermi level it is lowest (0.29) at −0.40 eV."]}, "run_times": {"this_property": ["Our DFT code, r²SCAN single point with density of states (4 atoms, 10×10×10 k-mesh, 19×19×19 k-mesh for the density of states, spin-polarised): 78 s on 4 vCPUs (Intel Xeon)."]}}